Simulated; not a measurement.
{"formula": "BaAu2F12", "space_group": "P-43m", "property": "orbital make-up of the electronic states", "method": {"name": "r²SCAN, with Löwdin's projections of the states", "program": "our DFT code", "known_error": "In our tests on 61 crystals, our DFT code and VASP agreed within 0.05 eV on a centre and 1 point on a share nine times in ten, but another choice of orbitals often changes a share by 10 to 60% of itself, and typically moves a centre by 0.1 eV, or by 0.3 for an early metal's d and 0.7 for a metal's p."}, "notes": ["Our DFT code projects the states on free atoms' orbitals, made orthogonal by Löwdin's method, and our own script averages over energy, so counts and shares are approximate.", "A shell's centre is the mean energy of the middle 80% of its filled states, over all its element's atoms, and its marks are the means around their 10% and 90% points. Its count includes its share of the bonds, so a formally empty shell has one too.", "What a shell has below the lowest energy that is counted, as in the 2s bands of N, O and F, is left out, so its count can be short.", "Energies are from the valence-band top, and states are counted down to −12 eV, or −17 for Ba 5p. A shell may have gaps between its marks, so its centre is a mean and needn't be a level. Weight in a distant band can pull a mark far out, and the centre too.", "The shares of the highest filled and the lowest empty state are means over any states that are degenerate with them. Those within 0.3 eV can differ, since a flatter band nearby can outweigh that state.", "The rest of the states lies in shells that aren't named, such as most elements' outer s, or in no orbital, as between the atoms. Most metals' empty p shells aren't projected on, so their neighbours' counts and shares take in part of that weight.", "The empty d shell of Ba is projected on for the shares, and not for the counts.", "The d shell of Ba is wide enough to take in part of the neighbours' states, so its weight in the filled states can be too high.", "These states are calculated without spin–orbit coupling, which would split Au 5d and Ba 5p.", "The remaining notes are on the crystal's structure and ground state.", "A real form can lie above another if it is made at high pressure or temperature. DFT can also misrank two forms, as r²SCAN puts rutile above anatase, and hcp Co above bcc.", "In our tests on compounds of Rh, Ir, Pd, Pt or Au with oxygen or a halogen, the gap in r²SCAN was typically 30 to 50% narrower than HSE06's, which may itself be too wide.", "With spin–orbit coupling a gap in r²SCAN is usually too narrow, so it needn't be nearer the real one than the gap without."], "caution": "The crystal's structure or ground state is in some doubt; see the notes after the results.", "values": {"filled_shells": {"Ba 5p": {"electrons_per_atom": 6.0, "centre_eV": -10.23, "lower_mark_eV": -11.0, "upper_mark_eV": -9.4}, "Au 5d": {"electrons_per_atom": 7.9, "centre_eV": -5.28, "lower_mark_eV": -7.0, "upper_mark_eV": -0.5}, "F 2p": {"electrons_per_atom": 5.5, "centre_eV": -2.4, "lower_mark_eV": -5.7, "upper_mark_eV": -0.6}}, "shares_within_0.3_eV_of_the_valence_band_top_percent": {"F 2p": 74, "Au 5d": 25, "the rest": 1}, "shares_within_0.3_eV_of_the_conduction_band_bottom_percent": {"F 2p": 54, "Au 5d": 41, "Ba 5d": 1, "the rest": 4}, "shares_of_the_highest_filled_state_percent": {"F 2p": 75, "Au 5d": 24, "the rest": 1}, "shares_of_the_lowest_empty_state_percent": {"F 2p": 51, "Au 5d": 42, "Ba 5d": 2, "the rest": 5}}, "structure": {"cell": {"a": 10.267}, "sites": [["Ba", "1a", 0, 0, 0], ["Ba", "3d", 0.5, 0, 0], ["Au", "4e", 0.2141, 0.2141, 0.2141], ["Au", "4e", 0.7164, 0.7164, 0.7164], ["F", "12i", 0.0858, 0.0858, 0.2654], ["F", "12i", 0.1578, 0.1578, 0.6496], ["F", "12i", 0.3356, 0.3356, 0.1507], ["F", "12i", 0.4049, 0.4049, 0.7804]], "relaxed_in": "r²SCAN", "starting_structure": "a measured one from the Crystallography Open Database"}, "ground_state": {"method": "r²SCAN", "program": "our DFT code", "energy_above_hull_meV_per_atom": 39, "magnetic_order": "none"}, "notes_on_the_results": {"notes": ["The highest energy at which Ba 5p holds most of the states is −10.00 eV, and the next band begins 2.40 eV above that.", "The remaining notes are on the crystal's structure and ground state.", "The crystal's relaxation moved far from the starting structure.", "Its volume ends 12% larger than in the measured structure from which it began, which is beyond the usual error.", "The crystal lies 39 meV per atom above another structure of this formula, one built by analogy with a form of BaSb₂F₁₂, in space group P1.", "The ground state's band edges weren't searched for again with spin–orbit coupling, so its gap with that may be too wide."]}, "run_times": {"this_property": ["Our DFT code, r²SCAN single point with density of states, 2 runs (60 atoms, 3×3×3 k-mesh, 6×6×6 k-mesh for the density of states): 2.5 to 3.2 min each on 16 vCPUs (AMD EPYC).", "Of these, the runs added for the analysis of the shells (methods run: r²SCAN) used 40 vCPU-minutes.", "Of these, the runs added for the analysis of the band edges (methods run: r²SCAN) used 51 vCPU-minutes.", "A calculation may also rest on runs that weren't added for it."]}}